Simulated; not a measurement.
{"property": "XPS core-level shifts at a defect", "host": "α-quartz SiO₂", "formula": "SiO2", "space_group": "P3_221", "defect": "C on a site of Si next to an interstitial O", "symbol": "C_Si–O_i(0)", "charge": 0, "series": ["Core-level shifts of C in α-quartz SiO₂", "Core-level shifts of the host's atoms around a guest on a site of Si next to an interstitial O in α-quartz SiO₂"], "method": "Every value is calculated by DFT, and not measured, in the plane-wave PAW program VASP 6.6.1. The cell has 144 sites, on a lattice from r²SCAN in our DFT code, with one mean-value k-point, a cutoff of 410 eV and the PAW files C, O and Si_GW. The start is the lowest state of this charge in an earlier search of many sites, shapes and spins, in r²SCAN and HSE06. Its relaxation is in the meta-GGA r²SCAN, as a closed shell. That state's bonds, charges and core levels are used to choose at most three atoms, within 5.5 Å of the defect. On that structure, r²SCAN, the screened hybrid HSE06 and the GGA PBEsol give each one's binding energy as the difference of two total energies (ΔSCF), without and with a whole core hole. Its electron leaves the cell, the valence electrons relax, and the atoms and the other core electrons are held. The hole has no spin, and there is no spin–orbit coupling. Such an energy holds a constant of the PAW file, so only its shift is given, from a reference in the same supercell. Our own code aligns each cell with the perfect one by its far atoms' core levels, and takes out the potential of a charged defect's images, as Kumagai and Oba's point charges (Phys. Rev. B 89, 195205) in the crystal's calculated static permittivity. Bader charges are from critic2, with the smooth valence density summed in the whole density's basins, so they can differ from all-electron ones. The warm-ups start from neutral atoms' density, which in a charged cell draws a harmless warning from VASP's mixer (BRMIX).", "definitions": "A positive shift is to a higher binding energy. It's that between two peaks of one sample, with one Fermi level, in the limit of few defects. A defect that moves the Fermi level also moves all the peaks together, which isn't counted. A charged defect's own potential is counted, with no screening by free carriers or by a nearby defect of the other sign. The initial-state part is from the Kohn–Sham core level in the ground state, and the screening part is the rest, which is negative where the electrons screen the hole better than at the reference. The final state is the one that an SCF with a closed shell reached, and there are no satellites, widths or intensities. Few atoms lie beside a dilute defect, so a shift doesn't show that its peak could be seen. A small v is a vacancy.", "lab_check": "This method missed its lab check, whose mark was a mean miss of 25%. On 36 shifts of a host's atom with one or two known bonds changed, r²SCAN's mean miss was 0.63 eV, or 56% of the measured shifts' mean size (59% in HSE06 and 52% in PBEsol). Of the 34 that were measured at 0.3 eV or more, it gave 33 the right sign and 1 almost no shift, but it gave the smaller shift of Si–H in silicon the wrong sign. All are lines of O, C, Si, Ge or As, so no metal's line was checked, and none was measured at a lone defect in a bulk crystal. They are of the same bond at a surface, at an interface or in a film, where its strain, screening and charge differ. Our shift was too large in 13 of the 14 where our defect was charged (mostly O–H), and too small in 15 of the 22 where it was neutral. On 6 shifts between two forms of a guest, mostly in heavily doped or implanted samples, r²SCAN's mean miss was 2.55 eV (89%), with every sign right. Most of that miss is from two shifts in SiO₂ between forms of opposite charge, which it made about 2.5 times too large.", "known_error": "In our tests in r²SCAN, a cell about twice as large moved 35 shifts at 16 charged defects by a mean 0.02 eV (1.5% of their mean size) and at most 0.08, and 12 shifts at 6 neutral ones by a mean 0.04 eV (6%) and at most 0.15, at a deep defect in silicon. A cutoff of 600 eV with harder PAW files for the light elements moved 20 shifts by a mean 0.01 eV (0.7%). Like atoms' core levels in the perfect cells differ by up to 0.04 eV, and mostly by under 0.01, so a shift of under 0.1 eV means little. Searching 61 defects again, with three times the random moves, found a lower state at 7 of their 183 stable charges (4%).", "notes": ["In our tests on a few gas molecules, the frozen core of this PAW file for Si made Si 2p shifts about 10% larger than all-electron ΔSCF's in PySCF with bonds to F or Cl, and about 20% with bonds to O."], "lines": [{"line": "C 1s", "atom": "C1", "which": "the defect's own C", "neighbours_in_r²SCAN": "4 O at 1.38 to 1.41 Å", "Bader_charge_in_r²SCAN_e": 2.28, "against": "the line of C_Si(0) in the same crystal", "shift_eV": {"r²SCAN": -0.53, "HSE06": -0.53, "PBEsol": -0.51}, "agreement_between_methods": "The three methods agree on the sign. They span 0.02 eV, or 4% of their mean size.", "parts_in_r²SCAN_eV": {"initial_state": -0.44, "screening": -0.09}, "alignment_and_images_included_in_r²SCAN_eV": 0.03, "reference_sites_in_r²SCAN": [{"neighbours": "4 O at 1.39 to 1.40 Å", "Bader_charge_e": 2.32}]}, {"line": "O 1s", "atom": "O2", "which": "part of the defect itself, on no site of O's own or sharing one", "neighbours_in_r²SCAN": "1 C at 1.41 Å and 1 O at 1.46 Å", "Bader_charge_in_r²SCAN_e": -0.61, "against": "the line of O in the perfect crystal", "shift_eV": {"r²SCAN": 1.56, "HSE06": 1.71, "PBEsol": 1.56}, "agreement_between_methods": "The three methods agree on the sign. They span 0.15 eV, or 9% of their mean size.", "parts_in_r²SCAN_eV": {"initial_state": 2.1, "screening": -0.54}, "alignment_and_images_included_in_r²SCAN_eV": -0.02, "reference_sites_in_r²SCAN": [{"neighbours": "2 Si at 1.61 to 1.62 Å", "Bader_charge_e": -1.62}]}, {"line": "Si 2p", "atom": "Si8", "which": "of the Si at and around the defect, the one with the largest initial-state shift, which is on or near a site of its own, 2.7 Å from the nearest part of the defect", "neighbours_in_r²SCAN": "4 O at 1.61 to 1.66 Å", "Bader_charge_in_r²SCAN_e": 3.23, "against": "the line of Si in the perfect crystal", "shift_eV": {"r²SCAN": 0.28, "HSE06": 0.28, "PBEsol": 0.26}, "agreement_between_methods": "The three methods agree on the sign. They span 0.02 eV, or 7% of their mean size.", "parts_in_r²SCAN_eV": {"initial_state": 0.37, "screening": -0.09}, "alignment_and_images_included_in_r²SCAN_eV": -0.02, "reference_sites_in_r²SCAN": [{"neighbours": "4 O at 1.61 to 1.62 Å", "Bader_charge_e": 3.23}]}], "structure_in_r²SCAN": {"shape": "One C lies 0.40 Å from a 4-fold site of Si, with 4 O at 1.38 to 1.41 Å. One O lies 0.84 Å from a 2-fold site of O, with 1 C at 1.41 Å and 1 O at 1.46 Å. Those two atoms are 1.41 Å apart.", "largest_force_eV_per_Å": 0.03, "triplet_above_the_closed_shell_at_this_structure_and_k_point_eV": 4.4, "nearest_and_most_shifted_atoms": {"columns": "atom, x, y and z (Å from the defect's middle), Bader charge (e), and initial-state shift (eV; C 1s, O 1s and Si 2p) from its own site in the perfect crystal, or for one of the defect's own atoms from its reference", "rows": ["C1 0.352 -0.600 -0.112 +2.28 -0.44", "O2 -0.352 0.600 0.112 -0.61 +2.10", "O3 -0.540 -1.595 -0.445 -1.41 +0.57", "O4 1.081 -0.959 1.009 -1.38 +0.56", "O5 1.177 -0.208 -1.155 -1.36 +0.77", "O6 -1.257 0.412 1.237 -0.79 +1.32", "Si7 -1.039 1.796 2.125 +3.21 -0.03", "Si8 1.538 1.324 -1.698 +3.23 +0.37", "Si9 1.462 -2.375 1.752 +3.23 +0.29", "O10 1.673 2.446 -0.542 -1.61 +0.06", "Si11 -0.844 -2.679 -1.628 +3.23 +0.22", "O12 -1.497 3.102 1.306 -1.61 +0.10", "O13 0.473 2.020 2.623 -1.61 +0.07", "O14 -2.027 1.257 -2.366 -1.61 -0.12", "O15 0.465 1.851 -2.790 -1.62 +0.08", "O16 1.562 -3.546 0.645 -1.62 +0.06"]}, "references": {"C_Si(0)": "One C lies on a 4-fold site of Si, with 4 O at 1.39 to 1.40 Å."}, "primitive_cell_Å": ["4.9192 0.0000 0.0000", "-2.4596 4.2602 0.0000", "0.0000 0.0000 5.4160"], "supercell_matrix": [[-2, 1, 0], [-2, -3, 0], [2, 1, 2]], "nearest_image_Å": 13}, "run_times": ["r²SCAN relaxation in VASP, with core levels and a triplet's single point, 2 runs (144 to 145 atoms): 675 to 931 s each on 16 vCPUs (AMD EPYC, Intel Xeon).", "r²SCAN relaxation of the perfect cell in VASP, with core levels and Bader charges (144 atoms): 271 s on 16 vCPUs (Intel Xeon).", "r²SCAN single point in VASP, and its Bader charges in critic2, 3 runs (144 to 145 atoms): 151 to 196 s each on 16 vCPUs (AMD EPYC, Intel Xeon).", "r²SCAN single points without a core hole and with each, in VASP, from a semilocal warm-up, 4 runs (144 to 145 atoms): 248 to 695 s each on 16 vCPUs (AMD EPYC, Intel Xeon).", "HSE06 single point without a core hole, in VASP, from a semilocal warm-up, 3 runs (144 to 145 atoms): 511 to 668 s each on 16 vCPUs (AMD EPYC, Intel Xeon).", "HSE06 single point with a core hole, in VASP, from a semilocal warm-up, 6 runs (144 to 145 atoms): 548 to 1,044 s each on 16 vCPUs (AMD EPYC, Intel Xeon).", "PBEsol single points without a core hole and with each, in VASP, from a semilocal warm-up, 4 runs (144 to 145 atoms): 152 to 329 s each on 16 vCPUs (AMD EPYC).", "PBEsol single point without a core hole, in VASP, from a semilocal warm-up (144 atoms): 74 s on 16 vCPUs (Intel Xeon)."]}